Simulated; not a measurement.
{"formula": "NaPdPS4", "space_group": "I4/mcm", "property": "refractive index and optical absorption", "method": {"name": "r²SCAN by independent particles, moved to HSE06's gap, without excitons, local fields, phonons or spin–orbit coupling", "program": "dft", "known_error": "In our tests on 54 crystals with direct gaps over 1.2 eV, it missed the refractive index measured below the gap by 3% on average, while Abbe numbers were about a quarter too high, and absorption near the edge was often only half the measured."}, "notes": ["The onsets share the error of HSE06's gap. In our tests on nine compounds of Pd, Pt or Ir without moments, none an oxide, fluoride or chloride, HSE06 missed the measured gap by 0.3 eV on average, either way.", "Coordinates of k are in the reciprocal axes of the conventional cell.", "The remaining notes are on the crystal's structure and ground state.", "The gap in r²SCAN is typically 20 to 30% too narrow, by our tests."], "structure": {"cell": {"a": 7.35, "c": 12.362}, "sites": [["Na", "4a", 0, 0, 0.25], ["Pd", "4d", 0, 0.5, 0], ["P", "4b", 0, 0.5, 0.25], ["S", "16l", 0.1497, 0.6497, 0.1415]], "relaxed_in": "r²SCAN", "starting_structure": "a measured one from the Crystallography Open Database"}, "values": {"refractive_index_at_long_wavelengths": 2.27, "electronic_permittivity": 5.17, "refractive_index_at_589_nm": 2.44, "refractive_index_at_589_nm_by_polarisation": {"across c": 2.17, "along c": 2.89}, "birefringence_at_long_wavelengths": 0.537, "birefringence_at_589_nm": 0.719, "abbe_number": null, "onset_of_direct_absorption_at_1_per_μm_eV": 3.1, "onset_above_band_gap_eV": 0.85, "onset_of_direct_absorption_at_10_per_μm_eV": 3.2, "direct_absorption_at_589_nm_per_μm": 0, "efficiency_of_an_ideal_solar_cell_0.5_μm_thick_by_direct_absorption_percent": 2.7}, "ground_state": {"method": "r²SCAN", "program": "dft", "energy_above_hull_meV_per_atom": 0, "magnetic_order": "none"}, "notes_on_the_results": {"notes": ["Every transition is moved up by 0.96 eV, which makes the least direct gap 2.56 eV, as in HSE06. The band gap in HSE06 is 2.25 eV, and without phonons nothing is absorbed between the two.", "The transition across r²SCAN's least direct gap, at the zone-boundary point k = (0.5, 0.5, 0), is forbidden or nearly so: its Kane energy 2|p|²/m is under 0.01 eV. The first transition at that point whose mean Kane energy is 1 eV or more lies 0.67 eV higher.", "Direct absorption that is under 1 per μm, but can still matter in a thick piece, begins at the least direct gap of 2.56 eV.", "The polarisations' onsets lie close together: their spread, from where one reaches 1 per μm to where all do, is 0.03 eV.", "Up to 10 eV, the mean ε₂, smoothed, has 6 peaks, of which the lowest in energy and the most prominent are 5.1 at 3.5 eV, 5.4 at 4.2 eV, 4.3 at 5.2 eV and 6.6 at 7.6 eV.", "The mean index rises by 0.1633 from 656 to 486 nm, for an Abbe number of 8.8, which doesn't count, since the crystal absorbs at or near those wavelengths.", "Sunlight (AM1.5G) offers 9.8 mA/cm² above the band gap of 2.25 eV, of which a film 500 nm thick on a mirror, with no reflection at its front, absorbs 1.5 by direct transitions. With only the radiative loss of a perfect absorber with that gap, a film's efficiency would be 2.7%. With so indirect a gap a real film also absorbs with a phonon's help, as silicon does, and could be far more efficient."]}, "run_times": {"this_property": ["HSE06 single point with band energies (14 atoms, 75 k-points, bands at 3 k-points): 24 s on 16 vCPUs (AMD EPYC).", "r²SCAN single point with independent-particle optics, 2 runs (14 atoms, 75 k-points): 12 s (1 k-point for the optics, 35 empty bands) and 1.8 min (72 empty bands) on 4 vCPUs (AMD EPYC).", "Together these used 14 vCPU-minutes."]}}